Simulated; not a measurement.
{"formula": "FeTi4S8", "space_group": "C2/m", "property": "pair of antisites", "of": {"defect": "Fe and Ti on each other's sites", "charge": 0}, "method": {"name": "r²SCAN supercell, relaxed in a fixed cell", "program": "dft", "known_error": "It wasn't checked against measurement; in our tests larger cells changed it by up to 0.52 eV, and may change it by more where the two atoms aren't neighbours or leave their sites."}, "notes": ["Two nearby atoms of unlike elements, from among Fe and Ti, were exchanged in a ferromagnetic supercell of 52 atoms that repeats every 10.7 Å, and all atoms were relaxed in the fixed cell.", "An element's sites are numbered in the order in which the structure lists them.", "The remaining notes are on the crystal's structure and ground state.", "Without a U, r²SCAN can turn an insulating sulfide or selenide with moments into a metal, as r²SCAN did GaV₄S₈ in our tests, though most such metals had no gap in HSE06 either.", "r²SCAN can give a metal moments that are too large, or that the real one lacks, and can choose the wrong order."], "structure": {"cell": {"a": 11.51, "b": 6.867, "c": 8.221, "beta": 133.82}, "sites": [["Fe", "2a", 0, 0, 0], ["Ti", "4h", 0, 0.2598, 0.5], ["Ti", "4i", 0.2551, 0, 0.0065], ["S", "4i", 0.0356, 0, 0.331], ["S", "4i", 0.459, 0, 0.6675], ["S", "8j", 0.2091, 0.2481, 0.1684]], "relaxed_in": "r²SCAN", "starting_structure": "a calculated one from the Materials Project"}, "values": {"energy_to_exchange_two_nearby_atoms_eV": 0.69}, "ground_state": {"method": "r²SCAN", "program": "dft", "energy_above_hull_meV_per_atom": 0, "magnetic_order": "ferromagnetic"}, "notes_on_the_results": {"notes": ["The cheapest pair is Fe–Ti2 (2.90 Å), whose exchange takes 0.69 eV.", "The mean distance to the atoms that were nearest to each site goes from 2.45 to 2.45 Å with Ti on Fe's site (6 S) and from 2.44 to 2.45 Å with Fe on Ti2's site (6 S).", "The exchanged atoms' moments: Fe −3.4 μB, against +3.2 on its own site. Each is counted in a sphere whose size follows the atom's shortest bond, so part of a change can come from that. It changes the crystal's net moment by −6.49 μB.", "A learned potential (PET-OMat) gave DFT its first guesses, and found no other low minimum by pushing the atoms around this pair, leaving aside any in which it goes back. Also relaxed: Fe–Ti1 (4.48 Å), 0.03 eV higher; Fe–Ti1 (4.47 Å), 0.08 eV higher."]}, "run_times": {"this_property": ["The learned potential PET-OMat, relaxations of a supercell with an antisite pair (52 atoms, 3 defect positions): 28 s on 16 vCPUs (AMD EPYC).", "r²SCAN relaxation in a fixed cell, 7 runs (52 atoms, 16 k-points, spin-polarised): from 69 s to 2.4 min (both of those: 5 steps) on 16 vCPUs (AMD EPYC), summing to 10 min.", "r²SCAN single point, 13 runs (spin-polarised): from 54 s (52 atoms, 16 k-points) to 9.4 min (52 atoms, 180 k-points) on 16 vCPUs (AMD EPYC), summing to 40 min.", "r²SCAN single point (13 atoms, 4×4×4 k-mesh, spin-polarised): 44 s on 4 vCPUs (Intel Xeon).", "Together these used 14 vCPU-hours.", "Its runs, timed or not, include those on the perfect crystal."]}}